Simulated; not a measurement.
{"material": "amorphous Ni₅₁Ta₄₉", "family": "amorphous metals", "design": {"base": "Ni", "second": "Ta", "second_percent": 49, "third": null, "third_percent": 0, "fourth": null, "fourth_percent": 0}, "nominal_atomic_percent": {"Ni": 51.0, "Ta": 49.0}, "method": "The learned potential PET-MAD-S 1.6 cooled 6 melts of about 100 atoms (starting temperature 2200 to 2400 K) at 17 to 19 K/ps, with its pressure corrected to DFT's, to 45% of their starting temperature, and then to 300 K in a few ps. r²SCAN then relaxed each glass's atoms and volume at 0 K. So fast a quench leaves more disorder than a real glass has, and the composition may really crystallise or unmix. VASP then calculated the cells in r²SCAN at one k-point, without spin. A cell counts as relaxed if no force is over 0.15 eV/Å. For the moduli, our DFT code relaxed the atoms of each cell further, to a tolerance of 0.01 eV/Å, in r²SCAN at one k-point, at VASP's volume and with spin treated as in VASP. In the cells that gave moduli, no atom moved by more than 0.05 Å. Our DFT code then relaxed the atoms again under each of six strains, at ±1%. A cell gives no moduli if an atom then moves by over 0.15 Å. The cells that stay elastic may be stiffer than the others. One k-point is coarse for a metal, so a finer mesh could move the moduli either way. The moduli are Voigt's averages, an upper bound. Neighbours are counted within the mean of their solid-angle shells, and their means are over the atoms. The mean bond length averages each kind of bond's median. The formation energy is from the elements' crystals and molecules, whose runs had their own cutoff and k-meshes, with no correction.", "check_against_measurements": {"summary": "Against measurements on amorphous metals, this method's mean error, and its root-mean-square error in a change, were: density 3% high and 9% (31 cases); Young's modulus 9% low and 17% (58 cases, and 2 with no value). Over amorphous materials of all sorts, they were 1% high and 2% for 50 bond lengths, and 1% high and 13% for 53 coordination numbers. No formation energy or thermal conductivity was compared. Magnetisations were compared almost only for alloys rich in Fe, Co and Ni. The spins start parallel, so a dilute alloy can keep a moment here and really be no ferromagnet, as Co₄₅Y₅₅ did, with 0.12 T. Moduli for which DFT relaxed the atoms under strain, as here, weren't compared with measurements. In those that were, a learned potential proposed how the atoms shift, which relaxes them less fully, and so gives stiffer values. So this record's method is probably further below measured moduli, on average, than that comparison shows.", "properties": {"density": {"bar": "missed, with an error in a change of 9%, against a bar of 5.5% and 80% for predicting no change", "least_change_taken_as_resolved": "10%"}, "Young's modulus": {"bar": "unchecked", "least_change_taken_as_resolved": "22%"}}}, "density_g_per_cm3": {"mean": 13.788, "standard_error": 0.013, "cells": 6}, "youngs_modulus_gpa": {"mean": 129.401, "standard_error": 6.937, "cells": 5}, "mean_coordination": {"mean": 12.353, "standard_error": 0.044, "cells": 6}, "mean_bond_length_angstrom": {"mean": 2.733, "standard_error": 0.003, "cells": 6}, "formation_energy_ev_per_atom": {"mean": -0.105, "standard_error": 0.004, "cells": 6}, "reuss_lower_bound_on_youngs_modulus_gpa": 117.545, "neighbours": {"Ni": {"Ni": {"number": 4.686, "median_distance_angstrom": 2.52}, "Ta": {"number": 6.51, "median_distance_angstrom": 2.663}}, "Ta": {"Ni": {"number": 6.776, "median_distance_angstrom": 2.663}, "Ta": {"number": 6.782, "median_distance_angstrom": 3.025}}}, "notes_on_the_results": {"remarks": ["Cell 4 gave no elastic constants. An atom moved by over 0.15 Å under a strain of 1%, which doesn't count as elastic."]}, "run_times": ["tight r²SCAN relaxation in our DFT code, 6 runs (98 to 102 atoms): 51 to 148 s each on 16 vCPUs (AMD EPYC).", "r²SCAN relaxations in our DFT code at a strain of each sign, 31 runs (98 to 102 atoms): 93 to 275 s each on 16 vCPUs (AMD EPYC, Intel Xeon)."]}